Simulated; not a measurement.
{"material": "Fm-3m InTe(100) on I-4 Ni₃P(100)", "family": "joints between two conductors", "design": {"substrate": "Ni3P", "film": "InTe", "fit": 1}, "method": "One abrupt interface between two stoichiometric slabs in vacuum, at 0 K, with the film strained to the substrate. Indices are on the axes of each space group's standard setting. Each crystal was relaxed beforehand in r²SCAN+rVV10 in VASP. The learned potential PET-MAD ranked its faces and endings, and with D3 chose the arrangement, and but for magnetic metals and some other magnets set the film's thinning and inner displacements and each slab's far face, which DFT holds as they are. r²SCAN+rVV10 in our DFT code (PAW, 480 eV, dipole correction) relaxed up to 6 Å on each side of the interface, and the same atoms of each slab alone, for up to three pairs of endings. The values are those of the pair with the highest work of separation less the cost of its two cuts, which is the potential's less what the bare slabs gain in DFT.", "check_against_measurements": {"summary": "The works were compared with published values for 30 pairs. The 6 pairs of solid elements, whose values rest on estimated surface energies, were 0.27 J/m² off (root mean square), but the 24 of a metal on a carbide, nitride or boride, mostly measured as liquid drops and then raised by 28% (the median by which the solid metals' calculated surface energies exceed their liquids' measured surface tensions), were 1.3 J/m² too high on average, and their differences hardly beat predicting none (1.15 against 1.26 J/m²). The work functions of 41 faces, nearly all of elements, were 0.31 eV off, and 0.11 eV too low on average. Works between other compounds, and the distance, are unchecked. About a fifth of the library was added after this comparison: most of its magnets, ordered alloys and semimetals, every crystal of over 24 atoms, and those with Pr, Nd or a noble gas.", "properties": {"work of separation": {"bar": "missed, with an error in a change of 1.18 J/m², against a bar of 0.45 and 1.44 for predicting no change", "least_change_taken_as_resolved": "1.45 J/m²"}, "contact potential": {"bar": "missed, with an error in a change of 0.41 eV, against a bar of 0.30 and 0.82 for predicting no change", "least_change_taken_as_resolved": "0.45 eV"}}}, "warnings": ["Nothing tests how far the two crystals would react in time, or whether this interface could be grown. Other faces, endings or oxygen contents can give very different values."], "substrate": {"formula": "Ni3P", "space_group": "I-4", "lattice_lengths_A": [8.844, 8.844, 4.317], "face": "(100)", "cells_in_the_ending": 1, "outer_planes_before_relaxing": "Ni₂, NiP at 0.7 Å, NiP at 1.3 Å, Ni₂ at 1.9 Å (the cut goes through a plane of Ni₃, and leaves it partly filled, with Ni₂)", "on_the_relaxed_bare_face": "each element's outermost atom lies at a depth of 0.0 Å for Ni and 0.4 Å for P", "bare_work_function_eV": 4.75}, "film": {"formula": "InTe", "space_group": "Fm-3m", "lattice_lengths_A": [6.197, 6.197, 6.197], "face": "(100)", "cells_in_the_ending": 1, "outer_planes_before_relaxing": "InTe, InTe at 3.1 Å", "on_the_relaxed_bare_face": "each element's outermost atom lies at a depth of 0.0 Å for Te and 0.1 Å for In", "note": "The lattice lengths are the unstrained crystal's, and the bare levels the strained film's.", "bare_work_function_eV": 4.37}, "fit": "2 cells of InTe(100) on 1 of Ni₃P(100), with [011] along [001], in 38.2 Å² and 64 atoms; the film is strained by +0.9% and −1.5% in the plane and +0.4% along its normal", "values": {"work_of_separation_J_per_m2": 1.76, "shortest_distance_across_A": 2.52, "contact_potential_eV": -0.38}, "standard_errors": {"work_of_separation_J_per_m2": 0.06, "contact_potential_eV": 0.05, "shortest_distance_across_A": 0.02}, "definitions": {"work_of_separation_J_per_m2": "The energy to part the interface into two relaxed slabs, with the film still strained.", "shortest_distance_across_A": "The shortest distance between an atom of the substrate and one of the film.", "contact_potential_eV": "The film's work function less the substrate's, on the bare faces that join.", "standard_errors": "Rough allowances for tied endings, a field in a slab, charge in r²SCAN's bands or a semimetal's gap on the k-mesh. They aren't statistical, and leave out the method's own error."}, "search": ["the learned potential PET-MAD, with D3's dispersion, relaxed 30 placings of 3 pairs of endings, and has a work of separation of 1.73 J/m² for this one", "Ni₃P ends, before relaxing and in one cell of its face, in Ni₂, NiP at 0.7 Å, NiP at 1.3 Å, Ni₂ at 1.9 Å (the cut goes through a plane of Ni₃, and leaves it partly filled, with Ni₂)", "InTe ends, before relaxing and in one cell of its face, in InTe, InTe at 3.1 Å"], "other_endings": ["in the same DFT with Ni₃P ending in NiP, Ni at 0.4 Å, Ni₂ at 0.8 Å, Ni at 1.2 Å, which ranks 0.03 J/m² behind: contact potential −0.47 eV and work of separation 1.64 J/m², with a bare work function of 4.84 eV for Ni₃P and Te–Ni nearest across (its joined cell's furthest atom, of In, moved 1.15 Å)", "in the same DFT with Ni₃P ending in Ni, NiP at 0.4 Å, Ni at 0.7 Å, NiP at 1.3 Å (the cut goes through a plane of Ni₂, and leaves it partly filled, with Ni), which ranks 0.06 J/m² behind: contact potential −0.42 eV and work of separation 1.70 J/m², with a bare work function of 4.79 eV for Ni₃P and Te–Ni nearest across (its joined cell's furthest atom, of In, moved 1.00 Å; less sure, for a slab that may have changed form)", "another pair of endings ties with the first, in this ranking or in the potential's alone, so its values could have come first"], "bonding": "shortest distance across 2.52 Å (Te–Ni, the film's atom first); contacts within 1.17 times their covalent radii and 0.7 Å of both atoms' shortest: Te–Ni 13.1 per nm² at 2.52–2.71 Å, In–Ni 10.5 per nm² at 2.56–2.95 Å, In–P 2.6 per nm² at 2.82 Å", "structure": {"cell_A": [[4.317, 0.0, 0.0], [0.0, 8.844, 0.0], [0.0, 0.0, 38.4]], "symbols": "Ni Ni P Ni Ni P Ni Ni Ni Ni P Ni Ni P Ni Ni Ni Ni P Ni Ni P Ni Ni Ni Ni P Ni Ni P Ni Ni Ni Ni P Ni Ni P Ni Ni Ni Ni P Ni Ni P Ni Ni In Te In Te In Te In Te In Te In Te In Te In Te", "substrate_atoms": 48, "positions_from_the_learned_potential_A": [[2.09, 0.78, 7.29], [0.01, 7.9, 7.5], [3.3, 2.48, 7.41], [1.06, 3.15, 7.7], [1.03, 5.65, 8.23], [3.16, 6.29, 8.19], [0.07, 1.02, 8.67], [2.1, 8.05, 8.95], [3.3, 4.18, 8.86], [2.21, 1.99, 9.49], [1.16, 4.02, 9.74], [4.3, 7.29, 9.91], [2.2, 5.88, 10.4], [3.31, 0.39, 10.45], [4.31, 2.51, 10.82], [1.15, 0.28, 11.13], [4.29, 5.06, 11.3], [2.19, 3.45, 11.63], [0.98, 6.92, 11.88], [3.11, 7.64, 12.05], [3.14, 1.19, 12.59], [1.0, 1.9, 12.73], [2.2, 5.41, 12.98], [4.28, 3.74, 13.29], [1.18, 8.56, 13.49], [4.3, 6.37, 13.79], [3.32, 8.42, 14.2], [2.18, 2.94, 14.25], [0.02, 1.49, 14.75], [1.16, 4.86, 14.82], [2.14, 6.89, 15.24], [3.33, 4.72, 15.52], [2.12, 0.67, 15.73], [0.03, 7.84, 16.04], [3.14, 2.53, 16.27], [0.96, 3.24, 16.41], [0.95, 5.62, 16.99], [3.14, 6.33, 17.19], [0.02, 0.99, 17.33], [2.1, 8.17, 17.73], [3.32, 4.15, 17.89], [2.14, 1.95, 18.16], [1.18, 3.99, 18.57], [4.31, 7.41, 18.7], [2.08, 5.9, 19.17], [3.31, 0.43, 19.21], [4.3, 2.43, 19.45], [1.23, 0.33, 20.03], [0.82, 6.71, 30.82], [2.98, 0.08, 31.11], [2.98, 0.08, 27.99], [0.82, 6.71, 27.81], [0.83, 6.64, 24.6], [2.99, 0.15, 24.89], [2.99, 8.82, 21.98], [0.7, 6.76, 21.13], [0.82, 2.29, 30.82], [2.98, 4.5, 31.11], [2.98, 4.5, 27.99], [0.82, 2.29, 27.81], [0.81, 2.34, 24.8], [2.99, 4.43, 24.66], [3.07, 4.31, 20.96], [0.93, 2.3, 21.78]], "relaxed_positions_A": [[2.09, 0.78, 7.29], [0.01, 7.9, 7.5], [3.3, 2.48, 7.41], [1.06, 3.15, 7.7], [1.03, 5.65, 8.23], [3.16, 6.29, 8.19], [0.07, 1.02, 8.67], [2.1, 8.05, 8.95], [3.3, 4.18, 8.86], [2.21, 1.99, 9.49], [1.16, 4.02, 9.74], [4.3, 7.29, 9.91], [2.2, 5.88, 10.4], [3.31, 0.39, 10.45], [4.31, 2.51, 10.82], [1.15, 0.28, 11.13], [4.29, 5.06, 11.3], [2.19, 3.45, 11.63], [0.98, 6.92, 11.88], [3.11, 7.64, 12.05], [3.14, 1.19, 12.59], [1.0, 1.9, 12.73], [2.2, 5.41, 12.98], [4.28, 3.74, 13.29], [1.18, 8.56, 13.49], [4.3, 6.37, 13.79], [3.32, 8.42, 14.2], [2.18, 2.94, 14.25], [0.02, 1.48, 14.77], [1.16, 4.85, 14.82], [2.13, 6.9, 15.26], [3.32, 4.72, 15.53], [2.12, 0.67, 15.75], [0.03, 7.86, 16.06], [3.16, 2.53, 16.28], [0.98, 3.24, 16.41], [0.93, 5.63, 16.99], [3.14, 6.34, 17.2], [0.04, 0.99, 17.37], [2.09, 8.17, 17.77], [3.32, 4.16, 17.92], [2.16, 1.95, 18.17], [1.17, 4.0, 18.57], [4.31, 7.41, 18.71], [2.05, 5.93, 19.16], [3.33, 0.43, 19.25], [4.32, 2.44, 19.49], [1.22, 0.35, 20.03], [0.84, 6.65, 31.03], [2.99, 0.02, 31.32], [3.0, 0.02, 28.2], [0.84, 6.65, 28.01], [0.82, 6.56, 24.44], [2.94, 0.05, 25.02], [3.02, 8.89, 22.03], [0.75, 6.8, 21.18], [0.84, 2.23, 31.03], [2.99, 4.44, 31.32], [3.0, 4.44, 28.2], [0.84, 2.23, 28.01], [0.78, 2.26, 24.88], [2.95, 4.37, 24.93], [3.14, 4.35, 20.85], [0.93, 2.36, 21.83]], "largest_force_eV_per_A": 0.029}, "run_times": ["structure search with the learned potential PET-MAD and D3 (64 atoms): 138 s on 16 vCPUs (Intel Xeon).", "r²SCAN+rVV10 relaxation of a slab in our DFT code, 7 runs (16 to 64 atoms): 31 to 136 s each on 16 vCPUs (AMD EPYC, Intel Xeon).", "r²SCAN+rVV10 single point of a slab in our DFT code, 7 runs (16 to 64 atoms): 20 to 112 s each on 16 vCPUs (AMD EPYC)."]}